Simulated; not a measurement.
{"formula": "ZnTi2(PO4)3", "space_group": "R-3c", "property": "a calculation that gave no result", "of": {"calculation": "magnetocrystalline anisotropy", "settings": {"functional": "r2SCAN", "self-consistent": false}}, "method": {"name": "magnetocrystalline anisotropy, for the crystal as relaxed in r²SCAN+U (U = 1.4 eV on Ti)", "program": "dft"}, "notes": ["The remaining notes are on the crystal's structure and ground state.", "r²SCAN+U can choose the wrong magnetic order, or give one to a crystal that really has none.", "A U can give moments to a compound with one d electron that really has none, as it does the metal SrVO₃, and VO₂, whose ions really pair."], "caution": "The crystal's structure or ground state is in some doubt; see the notes after the results.", "structure": {"cell": {"a": 8.599, "c": 20.546}, "sites": [["Zn", "6b", 0, 0, 0], ["Ti", "12c", 0, 0, 0.144], ["P", "18e", 0.2959, 0, 0.25], ["O", "36f", 0.0079, 0.1982, 0.3107], ["O", "36f", 0.0167, 0.1826, 0.9246]], "relaxed_in": "r²SCAN+U (U = 1.4 eV on Ti)", "starting_structure": "a calculated one from the Materials Project"}, "ground_state": {"method": "r²SCAN+U", "program": "dft", "energy_above_hull_meV_per_atom": 17, "magnetic_order": "ferromagnetic", "kind_of_order_is_decided_in_this_method": false}, "notes_on_the_results": {"notes": ["The anisotropy is not settled, since the spins' response to spin–orbit coupling could not be solved in second variation. Self-consistent runs, which don't need that response, weren't made.", "The remaining notes are on the crystal's structure and ground state.", "The magnetic order is undecided, since the lowest states are too close to rank with confidence.", "The gap depends on the order: in r²SCAN+U and on the same k-points, another state, with opposed spins and no net moment, has a gap that is 0.05 eV wider."]}, "run_times": {"this_calculation": ["r²SCAN single point with force-theorem magnetic anisotropy, stopped by an error (36 atoms, 50 k-points, spin-polarised): 51 s on 16 vCPUs (AMD EPYC).", "r²SCAN single point (36 atoms, 50 k-points, spin-polarised): 19 s on 16 vCPUs (AMD EPYC).", "pymatgen, Ewald sums of magnetic dipoles: 2 s on 4 vCPUs (AMD EPYC).", "Together these used 19 vCPU-minutes."]}}